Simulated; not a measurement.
{"material": "amorphous Al₃₉Sn₃₂Zn₂₉ oxide", "nominal_atomic_percent": {"Al": 15.51, "O": 60.24, "Sn": 12.72, "Zn": 11.53}, "how_its_cells_were_made": "The learned potential PET-MAD-S 1.6 cooled 6 melts of about 103 atoms (starting temperature 3400 to 4100 K) at 74 to 89 K/ps, with its pressure corrected to DFT's, to 45% of their starting temperature, and then to 300 K in a few ps. VASP, in r²SCAN+rVV10 without spin, then relaxed each glass's atoms and volume at 0 K. Springs kept the hot anions from pairing. So fast a quench leaves more disorder than a real glass has, and the composition may really crystallise or unmix.", "cell": "Number 4 of 6. One cell's values scatter about the glass's.", "atoms_in_the_cell": {"Al": 16, "O": 62, "Sn": 13, "Zn": 12}, "structure": {"method": "A learned potential's quench, last relaxed in r²SCAN+rVV10 by our DFT code.", "cubic_cell_side_angstrom": 10.505, "positions_angstrom": {"Al": [[8.84, 8.07, 7.36], [8.95, 5.34, 8.21], [8.71, 2.92, 9.27], [8.85, 10.34, 9.76], [6.58, 8.9, 5.06], [8.33, 6.4, 5.17], [0.85, 9.98, 8.44], [9.25, 2.03, 1.59], [3.45, 7.8, 8.76], [0.93, 2.04, 9.71], [4.73, 4.38, 1.51], [3.81, 9.41, 0.96], [8.06, 0.5, 4.34], [3.54, 9.68, 3.82], [6.17, 8.53, 0.02], [9.67, 0.97, 6.58]], "O": [[8.89, 3.75, 2.15], [6.95, 2.64, 9.56], [4.35, 8.3, 10.21], [6.94, 9.96, 9.5], [1.35, 5.89, 3.33], [8.9, 3.69, 7.56], [8.31, 1.76, 5.71], [9.27, 9.33, 0.86], [3.22, 2.76, 5.41], [3.42, 3.67, 2.55], [4.19, 0.78, 3.55], [5.65, 2.62, 1.61], [8.02, 6.4, 7.08], [9.37, 6.67, 1.02], [0.37, 2.17, 5.98], [2.39, 9.18, 8.58], [6.11, 4.59, 7.5], [4.36, 0.03, 6.69], [1.75, 1.24, 8.23], [4.62, 1.39, 9.57], [0.92, 3.65, 8.65], [6.68, 7.66, 1.69], [8.37, 4.54, 5.02], [8.89, 6.49, 3.51], [4.09, 6.14, 1.77], [3.33, 8.52, 2.45], [7.79, 9.27, 3.73], [1.4, 4.71, 5.97], [0.2, 1.19, 2.2], [1.97, 10.19, 4.41], [2.25, 2.71, 0.23], [4.5, 4.42, 10.26], [2.49, 6.33, 8.73], [7.41, 9.01, 6.72], [4.63, 7.58, 7.48], [6.41, 0.21, 5.03], [4.82, 8.58, 4.47], [4.07, 5.87, 4.54], [5.47, 9.99, 1.14], [9.77, 0.13, 4.74], [8.23, 1.05, 0.5], [9.13, 1.17, 8.38], [1.88, 7.71, 5.82], [6.85, 7.19, 9.58], [0.2, 10.0, 6.84], [8.44, 4.73, 9.73], [0.23, 8.61, 2.97], [8.01, 1.58, 2.96], [1.5, 5.28, 0.75], [10.24, 6.53, 8.26], [5.94, 1.99, 7.13], [3.44, 3.68, 8.02], [6.69, 7.05, 4.81], [1.45, 8.16, 0.52], [0.96, 3.31, 3.63], [9.58, 7.68, 5.75], [9.58, 8.93, 8.79], [0.39, 0.25, 10.03], [2.64, 0.17, 1.19], [10.0, 2.69, 0.04], [6.22, 5.04, 2.36], [6.01, 3.12, 4.69]], "Sn": [[1.9, 2.93, 7.0], [8.7, 8.12, 2.37], [6.26, 1.12, 0.26], [2.19, 6.86, 1.85], [0.49, 8.96, 5.04], [5.42, 6.81, 3.21], [7.12, 3.37, 3.04], [7.29, 3.37, 6.35], [2.61, 4.49, 4.27], [4.86, 1.48, 5.34], [0.71, 9.92, 1.4], [2.49, 4.55, 9.65], [5.24, 3.21, 8.7]], "Zn": [[6.16, 6.52, 7.89], [9.97, 5.36, 2.39], [10.17, 3.81, 5.1], [3.78, 7.39, 5.8], [0.84, 1.32, 4.1], [6.28, 10.41, 7.52], [3.59, 1.76, 1.95], [3.51, 0.32, 8.37], [1.27, 6.39, 7.08], [7.62, 5.98, 0.38], [10.35, 7.39, 10.02], [1.34, 3.48, 1.74]]}}, "density": {"method": "The volume that VASP's r²SCAN+rVV10 gave after the learned potential's quench.", "known_error": "It was 4% from the measured density (root mean square) in 45 oxide glasses and dense films.", "g_per_cm3": 5.37}, "thermal_conductivity": {"method": "Calculated by the harmonic theory of Allen and Feldman, in r²SCAN+rVV10 without spin, by our plane-wave PAW DFT code. That relaxed the cell's atoms again at its volume, to 0.003 eV/Å, and found its force constants by perturbation theory, at 500 eV and Γ. They were interpolated to 4×4×4 wavevectors, with the long-ranged forces of the Born charges. A mode's diffusivity sums its couplings to the others by the heat flux, and we gave that sum's delta function a Gaussian's standard deviation of 1.2 meV, which is four spacings of the lower half of the modes. The modes have Bose–Einstein statistics, and the structure is frozen at every temperature. Anharmonicity, the long free paths of sound waves, any electrons' heat and a film's interfaces are left out.", "known_error": "It usually reads low, and it failed its check on films. For about 55 bulk oxide glasses at room temperature, it gave a median 0.8 of the measured value, and 0.65 to 1.1 for eight in ten. About a quarter of those were measured as diffusivities, which we multiplied by our own heat capacities. For 19 oxide and nitride films the median was 0.8 too, but that range was 0.5 to 1.6, and it predicted the changes between one laboratory's films no better than assuming none. In–Zn and In–Ga–Zn oxides read 0.45 to 0.75, and no oxide of Hf or Zr could be checked. Other temperatures are nearly unchecked, and the cold values can be much lower still, as Si₃N₄'s was at 100 K.", "at_300_k_w_per_m_k": 0.94, "along_x_y_and_z_at_300_k_w_per_m_k": [0.897, 0.95, 0.974], "by_temperature_w_per_m_k": {"100 K": 0.434, "150 K": 0.623, "200 K": 0.764, "250 K": 0.866, "300 K": 0.94, "400 K": 1.03, "500 K": 1.09, "600 K": 1.12}}, "dielectric_response": {"method": "Perturbation theory in r²SCAN+rVV10 by our DFT code, on a shifted 2×2×2 mesh, with the ions' part from the harmonic modes at Γ. One soft mode can dominate that part in a cell.", "known_error": "These weren't themselves checked against measurements. In 356 oxide cells both constants were a median 2% above those of a method in VASP, whose static constant erred by about 25% against measured oxides. That one was 1.6 to 1.8 times too high for five of nine films with much La or Zr, and only 0.4 to 0.6 of the four highest measured constants, those of Nb₂O₅, SrTa₂O₆, LaLuO₃ and a bismuth borate.", "electronic_dielectric_constant": 3.73, "static_dielectric_constant": 12.7, "mean_born_charges_e": {"Al": 2.92, "O": -2.01, "Sn": 3.98, "Zn": 2.18}}, "run_times": ["r²SCAN+rVV10 relaxation, perturbation theory with a field and Allen–Feldman sums in our DFT code (103 atoms): 506 s on 16 vCPUs (AMD EPYC)."]}